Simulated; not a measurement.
{"material": "Li2AuBi", "space_group": "F-43m (216)", "method": "Plane-wave PAW DFT in our DFT code, on a perfect, fully ordered crystal, which may really be disordered, or stable only at another pressure or temperature. The main method, r²SCAN, relaxed it at 0 K within its space group, and searched its primitive cell for a lower electronic or magnetic state. Its Fermi surface is in r²SCAN, PBEsol, LAK (the meta-GGA of Lebeda, Aschebrock and Kümmel), HSE06 and r²SCAN with spin–orbit coupling, all from that structure and any moments, with no further search. Spin–orbit coupling is left out unless it's named. The interpolated bands were cut into sheets at a row of energies, for a thermal mean at 295 K, and Chambers's formula was summed over the electrons' semiclassical orbits on them, without magnetic breakdown. Except in any section on phonons, the scattering isn't calculated. Every state is assumed to have either the same mean free path λ or the same relaxation time, whose size then cancels from the weak-field Hall coefficient.", "definitions": "The Hall tensor R is that of E = (R B) × J, and is negative for electrons. Its mean is a third of its trace. The Hall density is 1/|eR|, from that mean, and counts the carriers only for a single round pocket. ρλ is the resistivity times an equal path, and its mean is that of the mean conductivity. The Hall mobility is the size of the mean R over the mean resistivity, so in an anisotropic metal it mixes directions. It's left out where the anisotropy is extreme, or puts it above the mobility for every choice of axes. The ballistic conductance is per area of the named plane. x lies along a, y in the plane of a and b, and z at right angles to both.", "tests": "Our tests, as shares of a Hall tensor's largest component (or of 0.5e-10 m³/C, if that is more), for assumed scattering: in the main method, finer meshes and sheets moved about 4,000 metals' tensors at 0 K by a median 0.3%, about one in 100 by over 10%, and the worst by 56%. Our own sum over the triangles stands in for the orbits where the usual sheets failed, where ρλ differs over tenfold between directions, or where the tensors at 0 and 295 K lie very far apart. In PBEsol, VASP with BoltzTraP2 repeated 131 cells of up to 8 atoms within a median 2.5% for equal paths and 5% for equal times, though a tenth were over about 20% off, and the worst 73%. The finer settings moved the mean transverse magnetoresistance at 100 T nm by a median 0.3% of itself and up to 20%, where it's over 0.001%. HSE06's k-mesh is twice as coarse as the others', and neither it nor the phonons' meshes were tested.", "lab_check": "Our Hall coefficients missed their lab check, which was fixed beforehand for equal paths. In 15 nonmagnetic compounds at room temperature, two of them silicides and none an aluminide, the main method's differed from the measured ones by a median 59%, with one sign wrong, and 5 of 14 elements' signs were wrong too. For equal times the compounds' differed by 57%, with no sign wrong. With the phonons' own scattering they differed by 39%, with no sign wrong, in the 14 that gave a value. Most of the measurements are of films or were read off figures, and three doubtful ones were left out. Other studies of three of our worst misses, which we looked for only afterwards, differ from those used by up to tenfold and lie nearer to ours, so these figures may overstate our errors up to twofold.", "series": ["Crystals in F-43m with 1 Au, 1+1 Li and 1 X in the primitive cell: Hall coefficients"], "doubts": ["Some of these results are doubtful; see the notes after them."], "with_the_phonons'_scattering": {"method": "The linearised Boltzmann equation was solved at 295 K, at each functional's own 0 K lattice and without spin–orbit coupling, with harmonic phonons and their couplings from density-functional perturbation theory. It leaves out thermal expansion, anharmonicity, defects and all other scattering. The mean free path is ρλ over the resistivity, averaged over three axes.", "no_result": {"r²SCAN": "Its harmonic phonons have imaginary modes, of up to 3.9i meV, beside which the scattering has no converged value.", "PBEsol": "Its harmonic phonons have imaginary modes, of up to 3.6i meV, beside which the scattering has no converged value.", "RPBE": "Its harmonic phonons have imaginary modes, of up to 3.8i meV, beside which the scattering has no converged value."}}, "Hall_coefficient_at_295_K_for_assumed_scattering_1e-10_m3_C": {"r²SCAN": {"equal_mean_free_paths": -7.92, "equal_relaxation_times": -8.99}, "PBEsol": {"equal_mean_free_paths": -5.01, "equal_relaxation_times": -4.56}, "LAK": {"equal_mean_free_paths": -8.54, "equal_relaxation_times": -9.78}, "HSE06": {"equal_mean_free_paths": -10.7, "equal_relaxation_times": -11.4}, "r²SCAN with spin–orbit coupling": {"equal_mean_free_paths": -34.7, "equal_relaxation_times": -42.8}}, "its_mean_for_equal_paths": {"sign": "All 5 methods with a value have it negative, though they share that assumption.", "range_across_methods_1e-10_m3_C": 29.7, "as_percent_of_their_mean_size": 220.0}, "from_that_mean": {"r²SCAN": {"sign": "as of electrons", "Hall_density_1e22_per_cm3": 0.788, "Hall_density_per_atom": 0.151, "Hall_mobility_for_each_nm_of_path_cm2_V_s": 2.03}, "PBEsol": {"sign": "as of electrons", "Hall_density_1e22_per_cm3": 1.25, "Hall_density_per_atom": 0.239, "Hall_mobility_for_each_nm_of_path_cm2_V_s": 1.47}, "LAK": {"sign": "as of electrons", "Hall_density_1e22_per_cm3": 0.73, "Hall_density_per_atom": 0.14, "Hall_mobility_for_each_nm_of_path_cm2_V_s": 2.13}, "HSE06": {"sign": "as of electrons", "Hall_density_1e22_per_cm3": 0.584, "Hall_density_per_atom": 0.112, "Hall_mobility_for_each_nm_of_path_cm2_V_s": 2.42}, "r²SCAN with spin–orbit coupling": {"sign": "as of electrons", "Hall_density_1e22_per_cm3": 0.18, "Hall_density_per_atom": 0.0344, "Hall_mobility_for_each_nm_of_path_cm2_V_s": 5.17}}, "by_band_in_r²SCAN_for_equal_paths": {"about": "The bands near the Fermi level, upwards in energy, but for those with next to no part. Two that a screw axis sticks together on a face of the zone count as one.", "bands": [{"percent_of_the_conductivity": 9.9, "part_of_the_mean_Hall_coefficient_1e-10_m3_C": 4.12}, {"percent_of_the_conductivity": 37.7, "part_of_the_mean_Hall_coefficient_1e-10_m3_C": 10.3}, {"percent_of_the_conductivity": 52.4, "part_of_the_mean_Hall_coefficient_1e-10_m3_C": -22.3}]}, "magnetoresistance": {"about": "The rise of the resistivity in a field, in % and to no finer than 0.001, for equal paths. It depends only on the field times the path. A mean is over fields and currents along x, y and z. These values have no lab check.", "transverse_mean": {"r²SCAN": {"100 T nm": 3.7, "1000 T nm": 110.0}, "PBEsol": {"100 T nm": 3.3, "1000 T nm": 93.0}, "LAK": {"100 T nm": 3.8, "1000 T nm": 110.0}, "HSE06": {"100 T nm": 4.0, "1000 T nm": 130.0}, "r²SCAN with spin–orbit coupling": {"100 T nm": 1.8, "1000 T nm": 89.0}}, "longitudinal_mean": {"r²SCAN": {"100 T nm": 4.0, "1000 T nm": 82.0}, "PBEsol": {"100 T nm": 3.2, "1000 T nm": 63.0}, "LAK": {"100 T nm": 4.1, "1000 T nm": 85.0}, "HSE06": {"100 T nm": 4.6, "1000 T nm": 98.0}, "r²SCAN with spin–orbit coupling": {"100 T nm": 1.3, "1000 T nm": 41.0}}}, "Fermi_surface": {"r²SCAN": {"rho_lambda_1e-16_ohm_m2": 39.1, "mean_speed_1e5_m_s": 9.69, "ballistic_conductance_1e15_S_m2": {"(001)": 0.202, "(110)": 0.188, "(111)": 0.186}}, "PBEsol": {"rho_lambda_1e-16_ohm_m2": 34.1, "mean_speed_1e5_m_s": 9.32, "ballistic_conductance_1e15_S_m2": {"(001)": 0.231, "(110)": 0.214, "(111)": 0.214}}, "LAK": {"rho_lambda_1e-16_ohm_m2": 40.2, "mean_speed_1e5_m_s": 9.76, "ballistic_conductance_1e15_S_m2": {"(001)": 0.197, "(110)": 0.183, "(111)": 0.181}}, "HSE06": {"rho_lambda_1e-16_ohm_m2": 44.2, "mean_speed_1e5_m_s": 10.1, "ballistic_conductance_1e15_S_m2": {"(001)": 0.179, "(110)": 0.166, "(111)": 0.164}}, "r²SCAN with spin–orbit coupling": {"rho_lambda_1e-16_ohm_m2": 67.2, "mean_speed_1e5_m_s": 7.98, "ballistic_conductance_1e15_S_m2": {"(001)": 0.109, "(110)": 0.11, "(111)": 0.113}}}, "at_0_K": {"Hall_coefficient_1e-10_m3_C": {"r²SCAN": {"equal_mean_free_paths": -7.97, "equal_relaxation_times": -9.15}, "LAK": {"equal_mean_free_paths": -8.61, "equal_relaxation_times": -10.0}, "HSE06": {"equal_mean_free_paths": -10.8, "equal_relaxation_times": -11.7}, "r²SCAN with spin–orbit coupling": {"equal_mean_free_paths": -35.2, "equal_relaxation_times": -43.3}}, "largest_change_of_a_component_with_finer_meshes_and_sheets_in_r²SCAN": {"equal_mean_free_paths": {"1e-10_m3_C": 0.006, "percent_of_the_largest_component": 0.1}, "equal_relaxation_times": {"1e-10_m3_C": 0.025, "percent_of_the_largest_component": 0.3}}}, "copper_calculated_likewise": {"Hall_coefficient_at_295_K_1e-10_m3_C": {"with_the_phonons'_scattering": {"r²SCAN": -0.399, "PBEsol": -0.389, "RPBE": -0.477}, "equal_mean_free_paths": {"r²SCAN": -0.357, "PBEsol": -0.358, "LAK": -0.35, "HSE06": -0.375}, "equal_relaxation_times": {"r²SCAN": -0.452, "PBEsol": -0.453, "LAK": -0.444, "HSE06": -0.472}}, "transverse_magnetoresistance_at_100_T_nm_percent": {"r²SCAN": 0.027, "PBEsol": 0.027, "LAK": 0.027, "HSE06": 0.028}}, "structure_in_r²SCAN": {"conventional_cell": {"lengths_A": [6.7425, 6.7425, 6.7425], "angles_deg": [90.0, 90.0, 90.0]}, "primitive_vectors_A": [[0.0, 3.3713, 3.3713], [3.3713, 0.0, 3.3713], [3.3713, 3.3713, 0.0]], "fractional_sites": [["Li", 0.0, 0.0, 0.0], ["Li", 0.25, 0.25, 0.25], ["Au", 0.5, 0.5, 0.5], ["Bi", 0.75, 0.75, 0.75]]}, "notes_on_the_results": {"doubts": ["Its lattice has imaginary harmonic phonons at 295 K in r²SCAN, PBEsol and RPBE, of up to 3.9i meV. Whether the real crystal keeps this structure wasn't calculated.", "In r²SCAN its bands' parts of the mean Hall coefficient for equal paths nearly cancel, so unequal scattering could change even its sign."]}, "run_times": ["r²SCAN relaxation of the crystal, with a search for lower electronic states, in our DFT code (4 atoms): 24 s on 32 vCPUs (AMD EPYC 9755).", "r²SCAN Fermi sheets at 295 K, with their orbits in a magnetic field, in our DFT code (4 atoms): 315 s on 16 vCPUs (Intel Xeon).", "r²SCAN Fermi sheets at 0 K, with their orbits in a magnetic field, in our DFT code, 2 runs (4 atoms): 11 to 20 s each on 16 vCPUs (AMD EPYC).", "PBEsol Fermi sheets at 295 K, with their orbits in a magnetic field, in our DFT code (4 atoms): 111 s on 16 vCPUs (AMD EPYC).", "LAK Fermi sheets at 295 K, with their orbits in a magnetic field, in our DFT code (4 atoms): 167 s on 16 vCPUs (Intel Xeon).", "LAK Fermi sheets at 0 K, with their orbits in a magnetic field, in our DFT code (4 atoms): 18 s on 16 vCPUs (Intel Xeon).", "HSE06 Fermi sheets at 295 K, with their orbits in a magnetic field, in our DFT code (4 atoms): 208 s on 16 vCPUs (AMD EPYC 9755).", "HSE06 Fermi sheets at 0 K, with their orbits in a magnetic field, in our DFT code (4 atoms): 17 s on 16 vCPUs (AMD EPYC).", "r²SCAN with spin–orbit coupling Fermi sheets at 295 K, with their orbits in a magnetic field, in our DFT code (4 atoms): 45 s on 16 vCPUs (AMD EPYC).", "r²SCAN with spin–orbit coupling Fermi sheets at 0 K, with their orbits in a magnetic field, in our DFT code (4 atoms): 36 s on 16 vCPUs (Intel Xeon).", "r²SCAN phonons and their Hall coefficient, in our DFT code (4 atoms): 1,494 s on 32 vCPUs (AMD EPYC 9755).", "PBEsol relaxation of the crystal, with a search for lower electronic states, in our DFT code (4 atoms): 22 s on 32 vCPUs (AMD EPYC 9755).", "PBEsol phonons and their Hall coefficient, in our DFT code (4 atoms): 629 s on 32 vCPUs (Intel Xeon).", "RPBE relaxation of the crystal, with a search for lower electronic states, in our DFT code (4 atoms): 26 s on 32 vCPUs (Intel Xeon).", "RPBE phonons and their Hall coefficient, in our DFT code (4 atoms): 900 s on 32 vCPUs (Intel Xeon)."]}